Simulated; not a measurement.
{"material": "amorphous SiO₂/largely crystalline HfO₂ with an oxide layer of 50% Sc and 50% Tc", "family": "dipole layers between amorphous silica and largely crystalline hafnia", "design": {"dopant": "Sc", "codopant": "Tc", "share": 50}, "added_cations_1e14_per_cm2": {"Sc": 3.63, "Tc": 3.63}, "method": "Learned potentials made this structure. NEP89 quenched the two films, and PET-MAD relaxed them, and then, with every mass set to 25 u, melted the middle of the stack at 5000 K, held it at 3200 K for 4.5 ps, cooled it to 1400 K in 9 ps and then to 100 K, and relaxed it. r²SCAN at 500 eV (PAW, Γ point, dipole correction) then relaxed it for up to 12 steps, towards 0.12 eV/Å. Atoms tagged 0 stayed where the potentials put them, and those tagged 2 moved as one body. The undoped stacks' and crystalline oxides' values were calculated beforehand in the DFT code, with the same PAW files. A threshold shift is the vacuum step of a blank, which is the same stack with a layer of HfO₂, less this stack's. In trials with Tc alone, no chain of bonds joined the silica to the hafnia in 8 of 11 cells. The shift of such a cell is that of two separate faces with the oxide between them, and not of a bonded gate stack.", "check_against_measurements": "This method missed its check: for six elements, differences between mean shifts were 0.32 V off, where 0.25 was allowed and predicting no change gives 0.44. That supports a large change's direction, and not its size. The other quantities are unchecked. Measured with Sc alone, in other stacks: −0.05 V for a whole film of its oxide, with fixed charge taken out (Adachi et al., ECS Transactions 11(4), 157, 2007). No measured shift was compared for Tc.", "limits": "There is no silicon channel, gate metal or fixed charge, and the layer was put at the interface by hand. The potentials have no explicit long-range electrostatics. PET-MAD's energies favour large dipoles more than r²SCAN's do, so it probably exaggerates differences between layers. The slab's free faces can set its gap. The melt's height is fixed by an assumed volume for each oxide, which the added thickness mostly repeats.", "note": "This is one small glass. Its step scatters from glass to glass by 0.6 to 1.2 V, depending on the layer, so only the mean of many is a prediction. A state's shares are as the DFT code divides it among the atoms, and another division would give other shares.", "zero_of_the_shifts": "The blank only adds HfO₂ to HfO₂, which should shift nothing, yet its vacuum step lies 0.26 ± 0.05 V from that of the stack with no layer, for an unknown cause. So the zero of these shifts is unsure by about that much, and those from the blank were mostly more negative than the measured ones. This layer's mean shift is negative from the blank and positive from the stack with no layer, so the calculation doesn't show which way it moves a threshold.", "threshold_shift_of_all_cells_V": {"mean": -0.241, "standard_error": 0.084, "cells": 105, "mean_from_the_stack_with_no_layer": 0.039}, "left_out_of_the_mean_because": "the gap was under 0.2 eV", "r2SCAN": {"vacuum_step_hafnia_less_silica_eV": -1.905, "slab_gap_eV": 0.068, "highest_filled_state_shares": {"Si": 0.08, "O": 0.92, "Hf": 0.0, "Sc": 0.0, "Tc": 0.0}, "lowest_empty_state_shares": {"Si": 0.0, "O": 0.44, "Hf": 0.01, "Sc": 0.03, "Tc": 0.51}, "threshold_shift_V": 0.121, "largest_force_left_eV_per_angstrom": 0.16, "dopants": {"Sc": {"effective_coordination_number": 4.98, "oxygen_bond_angstrom": 2.078, "share_of_its_oxygens_on_Si": 0.06, "share_of_its_oxygens_on_Hf": 0.72}, "Tc": {"effective_coordination_number": 4.15, "oxygen_bond_angstrom": 1.744, "share_of_its_oxygens_on_Si": 0.17, "share_of_its_oxygens_on_Hf": 0.33}}, "Si_O_Si_bridges": 42, "oxygens_on_one_Si": 10, "O_O_bonds": 0}, "structure_from_the_learned_potentials": {"cell_angstrom": [10.5, 10.5, 31.0], "elements": "Si Si Si O O Si O Si O O O O O Si O Si O Si O O O Si O O Si O O O O O Si Si Si O Si Si O Si O O O O Si O Si O O O O O Si Si O O O Si Si O O O Si O O Si O O O O O O O O O O Hf O Hf Hf Hf O O Hf O O O O O O Hf Hf O Hf Hf O O Hf Hf O O Hf Hf Hf O O O Hf O Hf O Hf Hf O O O O O Hf O O Hf O O O O O O O O O O Hf O O O O O Hf O O Hf O O O Hf Sc O O O O O O O Tc O Sc O O O Tc O O Tc O O O Tc Sc Sc O O O O", "tags": "0111111110000101010111011111001000110011111001111100000000010000100101112111222211211221122121221212212121112212111211221111212112112221212222211111111111111111111111111111", "positions_angstrom": [[6.223, 4.49, 6.718], [6.776, 4.809, 9.601], [8.412, 2.628, 10.936], [2.336, 9.827, 11.26], [2.887, 8.325, 15.489], [1.53, 5.676, 10.93], [0.927, 5.002, 9.59], [1.37, 8.048, 15.101], [0.569, 5.381, 12.205], [4.187, 0.811, 6.068], [7.568, 8.087, 6.169], [6.368, 3.982, 8.246], [7.666, 4.291, 5.97], [5.736, 8.199, 11.979], [9.73, 7.758, 7.651], [3.84, 10.347, 11.507], [4.166, 2.169, 8.262], [8.449, 1.405, 13.724], [9.373, 4.705, 7.905], [9.074, 4.791, 13.767], [4.264, 0.311, 12.985], [5.6, 10.463, 13.862], [4.89, 8.663, 6.523], [1.022, 3.612, 14.232], [9.993, 9.163, 13.146], [7.868, 6.11, 9.596], [8.985, 8.083, 13.793], [8.665, 2.465, 12.508], [3.679, 10.112, 8.361], [10.27, 10.38, 7.378], [7.689, 0.758, 8.825], [9.988, 9.17, 8.392], [6.169, 7.696, 6.978], [6.127, 0.39, 8.543], [7.552, 7.708, 9.677], [4.533, 5.441, 11.521], [9.416, 6.224, 5.621], [9.2, 7.764, 6.116], [9.721, 3.182, 10.183], [4.754, 6.925, 12.129], [6.057, 8.904, 13.412], [5.102, 4.383, 12.65], [1.239, 8.801, 10.644], [8.571, 9.499, 9.069], [10.389, 3.931, 8.917], [7.168, 8.045, 11.187], [8.381, 1.616, 7.765], [7.289, 3.776, 10.705], [4.886, 9.196, 11.046], [10.363, 8.969, 11.526], [9.216, 4.729, 6.274], [3.746, 9.859, 6.741], [6.428, 7.874, 8.602], [5.076, 3.48, 6.113], [2.205, 9.547, 6.201], [0.645, 10.102, 6.045], [0.906, 2.618, 6.375], [0.977, 9.071, 9.012], [0.717, 1.18, 5.573], [4.507, 5.299, 15.138], [3.995, 2.358, 6.642], [5.842, 6.102, 6.68], [2.51, 2.918, 6.25], [4.596, 0.791, 9.024], [4.204, 1.086, 10.544], [0.59, 2.769, 7.995], [10.373, 3.712, 5.699], [1.74, 7.268, 10.748], [10.183, 8.895, 5.35], [9.413, 0.149, 13.396], [7.859, 1.201, 10.391], [6.888, 0.896, 13.631], [9.865, 4.676, 23.828], [6.414, 7.761, 19.287], [4.522, 9.72, 19.68], [8.823, 2.132, 15.115], [1.116, 0.541, 24.121], [6.365, 8.449, 25.218], [2.861, 3.202, 25.22], [6.365, 9.923, 23.829], [0.501, 0.306, 19.079], [9.938, 10.271, 21.004], [6.365, 1.95, 23.635], [8.856, 9.114, 19.869], [5.111, 10.426, 15.36], [4.613, 1.906, 25.593], [1.115, 1.911, 25.593], [4.731, 8.334, 21.249], [6.148, 6.783, 21.154], [9.865, 3.204, 25.22], [2.866, 9.926, 23.835], [9.981, 6.757, 21.268], [6.362, 3.201, 25.22], [10.185, 2.647, 17.564], [1.115, 7.159, 25.594], [9.868, 8.453, 25.222], [4.524, 8.895, 16.446], [2.865, 1.953, 23.635], [4.648, 6.032, 17.582], [4.615, 0.539, 24.12], [4.613, 5.787, 24.114], [10.035, 6.621, 17.484], [6.368, 7.199, 23.631], [4.618, 0.781, 22.057], [8.111, 1.906, 25.591], [2.865, 1.321, 21.2], [0.354, 8.054, 16.342], [10.427, 2.959, 21.71], [8.116, 7.156, 25.587], [1.114, 5.792, 24.117], [6.518, 1.225, 21.504], [1.111, 4.353, 25.647], [8.613, 5.187, 18.018], [5.53, 9.891, 17.88], [3.001, 5.075, 11.254], [4.613, 4.347, 25.641], [7.435, 9.312, 18.51], [10.398, 6.786, 19.377], [9.871, 1.955, 23.637], [2.866, 8.451, 25.22], [9.458, 1.943, 20.41], [1.129, 5.816, 22.044], [6.593, 5.334, 19.71], [8.258, 0.37, 22.074], [8.113, 4.348, 25.643], [2.675, 6.844, 20.228], [9.867, 9.926, 23.833], [3.886, 1.172, 19.568], [10.098, 5.154, 15.952], [6.364, 4.673, 23.828], [8.399, 3.743, 16.3], [9.523, 4.529, 20.869], [4.616, 7.154, 25.587], [2.864, 7.202, 23.633], [9.876, 7.205, 23.634], [3.372, 4.754, 19.321], [8.114, 5.788, 24.116], [0.943, 0.898, 21.993], [2.862, 4.675, 23.832], [8.115, 0.537, 24.12], [4.617, 9.596, 25.645], [8.114, 9.598, 25.646], [1.117, 9.601, 25.65], [7.988, 3.846, 19.586], [7.615, 7.379, 15.021], [0.461, 8.576, 21.56], [1.302, 6.489, 14.481], [0.843, 0.487, 16.347], [6.767, 6.18, 13.574], [6.735, 2.957, 20.82], [2.679, 9.859, 20.729], [7.531, 2.944, 17.847], [10.324, 0.927, 17.593], [8.759, 0.158, 17.45], [2.85, 5.007, 21.278], [5.374, 5.407, 10.154], [6.469, 10.395, 20.06], [0.934, 9.031, 13.893], [0.226, 5.059, 14.041], [1.844, 6.125, 17.488], [3.617, 8.23, 18.369], [5.859, 4.832, 14.282], [8.283, 7.721, 17.241], [6.512, 3.346, 14.848], [4.632, 5.66, 21.966], [3.198, 6.327, 18.495], [6.785, 6.275, 17.848], [2.622, 8.213, 21.722], [7.201, 5.424, 15.874], [5.994, 7.72, 16.116], [1.869, 3.189, 21.159], [8.041, 6.527, 21.865]]}, "structure_after_r2SCAN": {"cell_angstrom": [10.5, 10.5, 31.0], "elements": "Si Si Si O O Si O Si O O O O O Si O Si O Si O O O Si O O Si O O O O O Si Si Si O Si Si O Si O O O O Si O Si O O O O O Si Si O O O Si Si O O O Si O O Si O O O O O O O O O O Hf O Hf Hf Hf O O Hf O O O O O O Hf Hf O Hf Hf O O Hf Hf O O Hf Hf Hf O O O Hf O Hf O Hf Hf O O O O O Hf O O Hf O O O O O O O O O O Hf O O O O O Hf O O Hf O O O Hf Sc O O O O O O O Tc O Sc O O O Tc O O Tc O O O Tc Sc Sc O O O O", "tags": "0111111110000101010111011111001000110011111001111100000000010000100101112111222211211221122121221212212121112212111211221111212112112221212222211111111111111111111111111111", "positions_angstrom": [[6.223, 4.49, 6.718], [6.793, 4.749, 9.622], [8.455, 2.569, 10.935], [2.352, 9.862, 11.265], [3.271, 8.097, 15.382], [1.588, 5.717, 10.835], [0.94, 5.024, 9.538], [1.723, 7.887, 15.064], [0.576, 5.511, 12.105], [4.187, 0.811, 6.068], [7.568, 8.087, 6.169], [6.368, 3.982, 8.246], [7.666, 4.291, 5.97], [5.723, 8.147, 11.961], [9.73, 7.758, 7.651], [3.875, 10.333, 11.524], [4.166, 2.169, 8.262], [8.57, 1.256, 13.691], [9.373, 4.705, 7.905], [9.194, 4.871, 13.777], [4.35, 0.304, 12.992], [5.684, 10.384, 13.852], [4.89, 8.663, 6.523], [1.124, 3.56, 13.942], [10.181, 9.007, 13.2], [7.86, 6.06, 9.591], [9.262, 7.839, 13.82], [8.789, 2.334, 12.489], [3.679, 10.112, 8.361], [10.27, 10.38, 7.378], [7.698, 0.723, 8.828], [9.988, 9.17, 8.392], [6.169, 7.696, 6.978], [6.127, 0.39, 8.543], [7.543, 7.65, 9.673], [4.534, 5.377, 11.541], [9.416, 6.224, 5.621], [9.2, 7.764, 6.116], [9.752, 3.182, 10.194], [4.821, 6.826, 12.192], [6.047, 8.849, 13.363], [4.996, 4.263, 12.669], [1.308, 8.799, 10.622], [8.571, 9.499, 9.069], [10.389, 3.931, 8.917], [7.154, 7.992, 11.174], [8.388, 1.607, 7.793], [7.318, 3.714, 10.728], [4.826, 9.111, 11.04], [10.47, 8.855, 11.565], [9.216, 4.729, 6.274], [3.746, 9.859, 6.741], [6.428, 7.874, 8.602], [5.076, 3.48, 6.113], [2.205, 9.547, 6.201], [0.645, 10.102, 6.045], [0.906, 2.618, 6.375], [0.977, 9.071, 9.012], [0.717, 1.18, 5.573], [4.612, 5.037, 15.298], [3.995, 2.358, 6.642], [5.842, 6.102, 6.68], [2.51, 2.918, 6.25], [4.596, 0.791, 9.024], [4.252, 1.062, 10.556], [0.59, 2.769, 7.995], [10.373, 3.712, 5.699], [1.89, 7.287, 10.648], [10.183, 8.895, 5.35], [9.538, -0.029, 13.462], [7.886, 1.154, 10.396], [7.012, 0.76, 13.604], [10.4, 4.479, 23.84], [6.956, 7.508, 19.319], [5.0, 9.527, 19.637], [8.941, 2.018, 15.066], [1.651, 0.344, 24.133], [6.9, 8.252, 25.23], [3.396, 3.006, 25.232], [6.9, 9.726, 23.841], [0.976, 0.13, 19.025], [10.46, 10.054, 20.97], [6.899, 1.754, 23.648], [9.353, 9.034, 19.756], [5.246, 10.305, 15.375], [5.148, 1.709, 25.605], [1.65, 1.714, 25.605], [5.215, 8.121, 21.204], [6.68, 6.573, 21.183], [10.4, 3.008, 25.233], [3.401, 9.729, 23.847], [10.503, 6.52, 21.306], [6.897, 3.004, 25.232], [10.674, 2.343, 17.383], [1.65, 6.962, 25.606], [10.403, 8.256, 25.234], [4.956, 8.632, 16.346], [3.4, 1.756, 23.647], [5.146, 5.957, 17.574], [5.149, 0.342, 24.132], [5.147, 5.59, 24.126], [10.521, 6.395, 17.511], [6.903, 7.002, 23.643], [5.134, 0.544, 22.062], [8.646, 1.709, 25.604], [3.387, 1.111, 21.205], [0.786, 7.851, 16.367], [10.983, 2.759, 21.746], [8.651, 6.959, 25.599], [1.649, 5.595, 24.13], [7.033, 0.936, 21.497], [1.646, 4.156, 25.659], [9.17, 4.872, 18.098], [5.992, 9.565, 17.82], [3.003, 5.045, 11.228], [5.148, 4.15, 25.654], [7.908, 9.044, 18.426], [10.844, 6.611, 19.408], [10.406, 1.758, 23.649], [3.4, 8.254, 25.232], [9.971, 1.816, 20.416], [1.684, 5.618, 22.06], [7.147, 5.073, 19.812], [8.796, 0.136, 22.064], [8.648, 4.152, 25.655], [3.135, 6.64, 20.218], [10.402, 9.729, 23.846], [4.389, 0.972, 19.56], [10.371, 5.066, 15.87], [6.899, 4.476, 23.84], [8.815, 3.506, 16.416], [10.065, 4.337, 20.949], [5.151, 6.957, 25.599], [3.398, 7.006, 23.646], [10.41, 7.008, 23.646], [3.89, 4.583, 19.285], [8.648, 5.591, 24.128], [1.448, 0.715, 21.982], [3.396, 4.478, 23.844], [8.649, 0.34, 24.132], [5.152, 9.399, 25.657], [8.648, 9.401, 25.658], [1.652, 9.404, 25.662], [8.559, 3.535, 19.683], [8.086, 6.842, 15.073], [0.938, 8.371, 21.541], [1.592, 6.331, 14.397], [1.437, 0.174, 16.295], [6.827, 5.909, 13.697], [7.257, 2.688, 20.883], [3.164, 9.658, 20.729], [8.048, 2.626, 17.969], [10.851, 0.628, 17.477], [9.314, -0.172, 17.279], [3.377, 4.809, 21.263], [5.399, 5.336, 10.197], [6.947, 10.17, 19.997], [1.152, 8.888, 13.915], [0.381, 5.044, 13.904], [2.318, 5.909, 17.489], [3.973, 8.062, 18.341], [5.845, 4.58, 14.272], [8.719, 7.371, 17.272], [6.443, 3.064, 14.677], [5.148, 5.468, 21.976], [3.683, 6.161, 18.49], [7.278, 5.935, 17.976], [3.156, 8.013, 21.73], [7.439, 4.978, 16.035], [6.512, 7.611, 15.918], [2.414, 2.991, 21.16], [8.566, 6.326, 21.902]]}, "run_times": ["melt and quench of 2 cells with the learned potential PET-MAD, 64 runs (172 atoms): 2,296 to 7,483 s each on 4 vCPUs (AMD EPYC, Intel Xeon).", "r²SCAN relaxation, 128 runs (172 atoms): 174 to 1,281 s each on 16 vCPUs (AMD EPYC, Intel Xeon).", "HSE06 single point, 4 runs (172 atoms): 741 to 2,002 s each on 16 vCPUs (AMD EPYC, Intel Xeon)."]}